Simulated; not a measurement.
{"formula": "Ca3UHf2N6", "space_group": "C2/m", "property": "relaxed structure and formation energy", "method": {"name": "r²SCAN", "program": "dft", "known_error": "On compounds of Pa to Cm in our tests, with or without rVV10, it missed over 50 measured formation enthalpies by 0.07 to 0.08 eV per atom and 147 volumes by 2.2% on average. Its competing phases and elements may have used any of our builds. Put on one zero, their energies agreed within 0.13 meV per atom in nine of ten, but about one magnetic run in fifty ended in another state."}, "notes": ["A learned potential took the relaxation's first steps, and DFT finished it. No distortion of lower symmetry was looked for, except any that an order of spins or orbitals brings, so the crystal may be unstable against one.", "The values with spin–orbit coupling rest on a further run, with no atom moved and the spins started along c. All the others leave it out. With Pa to Cm we haven't tested the coupling's effect on the formation energy against measurement, and it can differ much between functionals and between programs.", "The hull is built from a list of measured and predicted phases of these elements, in the same method. Most of those were relaxed by a learned potential and then loosely by DFT, which in a few left the potential's cell as it was.", "In our tests the cohesive energies of 22 transition metals missed by 0.4 eV per atom on average, and a compound carries its elements' errors in proportion.", "In our tests the cohesive energies of Th to Cm missed by up to 1 eV per atom.", "The states at the Fermi level are averaged over about 0.1 eV.", "A label such as Ca1 counts that element's sites, in the structure's order.", "Our list of phases has no other structure of this formula, so none was compared.", "A partly filled 5f shell has several states in r²SCAN, and a calculation can end in one that is up to 0.1 eV per atom above the lowest, with another gap and another ranking of the magnetic orders. In our tests, r²SCAN's volumes for metals with moments on uranium ran from 4% too small to 7% too large. In our tests against measurement, r²SCAN bound U₂N₃ too strongly, by 0.12 to 0.15 eV per atom, though it had UN's formation energy right.", "The moments on uranium are the spins alone, without the orbital moment, which opposes the spin and is usually as large or larger. The real moments on uranium, and their order, may be quite different, and in many such metals they vanish.", "Uranium has no stable isotope, so this crystal is radioactive.", "DFT can miss strong correlation in the 5f bands of uranium, so the real states at the Fermi level may be quite different.", "r²SCAN can give a metal moments that are too large, or that the real one lacks, and can choose the wrong order."], "caution": "Some of these results are doubtful; see the notes after them.", "values": {"formation_energy_eV_per_atom": -1.727, "energy_above_hull_meV_per_atom": 11, "cohesive_energy_eV_per_atom": 6.16, "band_gap_eV": 0.0, "states_at_fermi_level_per_eV_per_atom": 0.25, "unenhanced_sommerfeld_coefficient_mJ_per_K2_per_mol_of_atoms": 0.59, "density_g_per_cm3": 8.16, "volume_Å3_per_atom": 13.56, "magnetic_order": "ferromagnetic", "kind_of_order_is_decided_in_this_method": false, "net_moment_μB_per_formula_unit": 1.06, "formation_energy_with_spin_orbit_eV_per_atom": -1.738, "band_gap_with_spin_orbit_eV": 0.0, "states_at_fermi_level_with_spin_orbit_per_eV_per_atom": 0.27, "dimensions_of_bonding": 3, "is_polar": false, "nearest_neighbours_Å": {"Hf–N": 2.26, "U–N": 2.28, "Ca–N": 2.49}, "neighbours": {"Ca1": "6 N (2 at 2.50 and 4 at 2.52 Å) [CaN₆ octahedron, angles 83 to 97°]", "Ca2": "6 N (2 at 2.49, 2 at 2.52 and 2 at 2.53 Å) [CaN₆ octahedron, angles 83 to 98°]", "U": "6 N at 2.28 Å and 6 Hf (4 at 3.34 and 2 at 3.35 Å) [UN₆ octahedron, angles 85 to 95°]", "Hf": "6 N at 2.26 Å, 3 Hf (1 at 3.34 and 2 at 3.35 Å) and 3 U (2 at 3.34 and 1 at 3.35 Å) [HfN₆ octahedron, angles 85 to 95°]", "N1": "2 Hf at 2.26 Å, 1 U at 2.28 Å and 3 Ca (1 at 2.50 and 2 at 2.53 Å)", "N2": "2 Hf at 2.26 Å, 1 U at 2.28 Å and 3 Ca (1 at 2.49 and 2 at 2.52 Å)"}, "shortest_distances_of_other_pairs_Å": {"Ca–Ca": 3.32, "Ca–Hf": 3.39, "Ca–U": 3.4}, "lowest_mixture_of_other_formulas": [{"formula": "CaHfN2", "space_group": "R-3m", "share_of_atoms": 0.556, "formation_energy_eV_per_atom": -1.818, "structure_is_from": "the Materials Project"}, {"formula": "Ca2UN3", "space_group": "Fddd", "share_of_atoms": 0.333, "formation_energy_eV_per_atom": -1.584, "structure_is_by_analogy": true}, {"formula": "UHfN2", "space_group": "R-3m", "share_of_atoms": 0.111, "formation_energy_eV_per_atom": -1.792, "structure_is_from": "the Materials Project"}], "energy_above_that_mixture_meV_per_atom": 11}, "structure": {"cell": {"a": 5.791, "b": 10.029, "c": 5.925, "beta": 109}, "sites": [["Ca", "2a", 0, 0, 0], ["Ca", "4g", 0, 0.3313, 0], ["U", "2d", 0, 0.5, 0.5], ["Hf", "4h", 0, 0.1664, 0.5], ["N", "4i", 0.2349, 0, 0.712], ["N", "8j", 0.2387, 0.332, 0.7128]], "relaxed_in": "r²SCAN", "before_relaxation": {"source": "a calculated one from the Alexandria database", "space_group": "C2/m", "cell": {"a": 5.803, "b": 10.05, "c": 5.952, "beta": 108.94}, "sites": [["Ca", "2a", 0, 0, 0], ["Ca", "4g", 0, 0.3316, 0], ["U", "2d", 0, 0.5, 0.5], ["Hf", "4h", 0, 0.1665, 0.5], ["N", "4i", 0.2366, 0, 0.7106], ["N", "8j", 0.2375, 0.333, 0.712]]}}, "notes_on_the_results": {"notes": ["Through its 6 N, each Ca shares edges with 6 Ca, 2 U and 4 Hf, and corners with 2 U and 4 Hf. Through its 6 N, U shares edges with 6 Ca and 6 Hf, and corners with 6 Ca. Through its 6 N, Hf shares edges with 6 Ca, 3 U and 3 Hf, and corners with 6 Ca.", "The formation energy is relative to fcc Ca, α-U, hcp Hf and N₂ molecules.", "The relaxed crystal is itself among the listed phases, one from Alexandria.", "The magnetic order is undecided, since the lowest states are too close to rank with confidence."]}, "run_times": {"relaxation_and_ground_state": ["The learned potential PET-OMat, first guess at the structure, which DFT may not use (12 atoms): 10 s on 4 vCPUs (AMD EPYC).", "r²SCAN single point, 2 runs (12 atoms): 20 s (256 k-points, light settings) and 60 s (63 k-points, spin-polarised) on 4 vCPUs (Intel Xeon).", "r²SCAN single point, 10 runs (spin-polarised): from 18 s (12 atoms, 256 k-points, light settings) to 85 s (24 atoms, 128 k-points, light settings) on 16 vCPUs, summing to 7.3 min.", "r²SCAN relaxation (12 atoms, 252 k-points, spin-polarised, 6 steps): 2.1 min on 16 vCPUs (Intel Xeon).", "r²SCAN single point with band energies (12 atoms, 720 k-points, bands at 454 k-points, spin-polarised): 60 s on 16 vCPUs (AMD EPYC).", "r²SCAN single point with density of states (12 atoms, 5×5×5 k-mesh, 10×10×10 k-mesh for the density of states, spin-polarised): 13 s on 16 vCPUs (AMD EPYC).", "r²SCAN+SOC single point with density of states (12 atoms, 5×5×5 k-mesh, 10×10×10 k-mesh for the density of states): 98 s on 16 vCPUs (Intel Xeon).", "Together these used 3.4 vCPU-hours."]}}